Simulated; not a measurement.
{"formula": "La2ScVO6", "space_group": "P2_1/c", "property": "altermagnetism and spin splitting", "method": {"name": "r²SCAN+U (U = 1 eV on V)", "program": "dft", "known_error": "Its classing of a given order agreed with a second analysis for all 137 antiferromagnets in our tests, and r²SCAN overstated the largest splitting by 40% in the one metal that we set against photoemission (Yang et al., arXiv:2405.12575)."}, "notes": ["A mean splitting is over a k-mesh with points where symmetry allows no splitting, which in our tests made it typically 5% too low, and can hide most of a small one.", "The remaining notes are on the crystal's structure and ground state.", "In our tests on oxides, the gap in r²SCAN with a U missed measured ones by 0.5 eV on average, and was about as often too wide as too narrow.", "r²SCAN+U can choose the wrong magnetic order, or give one to a crystal that really has none."], "values": {"is_altermagnet": true, "largest_spin_moment_within_a_sphere_μB": 1.5, "wave_type": "d", "mean_splitting_in_the_top_1_eV_of_filled_states_eV": 0.012, "mean_splitting_in_the_bottom_1_eV_of_empty_states_eV": 0.003, "largest_splitting_in_those_filled_states_eV": 0.043, "is_clearly_below_other_sorts_of_order": true, "best_other_order_less_best_altermagnet_meV_per_magnetic_atom": 2.5}, "structure": {"cell": {"a": 5.589, "b": 5.654, "c": 9.8, "beta": 124.58}, "sites": [["La", "4e", 0.2582, 0.0412, 0.7506], ["Sc", "2a", 0, 0, 0], ["V", "2d", 0.5, 0, 0.5], ["O", "4e", 0.1644, 0.0233, 0.2508], ["O", "4e", 0.2592, 0.7026, 0.0451], ["O", "4e", 0.3437, 0.2131, 0.0451]], "relaxed_in": "r²SCAN+U (U = 1 eV on V)", "starting_structure": "a calculated one from the Alexandria database"}, "ground_state": {"method": "r²SCAN+U", "program": "dft", "energy_above_hull_meV_per_atom": 5, "magnetic_order": "antiferromagnetic"}, "notes_on_the_results": {"notes": ["In the calculated order, spins are parallel out to 5.59 Å, and opposed in 4/5 of the V–V pairs at 5.66 Å and in none at 7.95 Å. The real crystal's pattern can be another.", "It is an altermagnet, of d-wave type. No translation or inversion takes one spin's atoms to the other's, but a twofold screw rotation does. So the two spins' bands are split, with a sign that changes across two surfaces through Γ. Of the orders that were searched, the best that isn't an altermagnet lies 2.5 meV per V higher. That compares the best order of each sort on the structure and k-points of the search's rougher runs, and so leaves out what each gains by relaxing. An order that alternates from cell to cell is no altermagnet. For each of the 7 distinct ways to double the cell, the one that is most like this order was also run, with no atom moved from this order's own relaxed structure. The lowest of those, which alternates across the (001) planes, lies 2.9 meV per V higher. The energy that is given for the best other order counts the lowest of the doubled cells too.", "The splittings leave out spin–orbit coupling, and are between each band and the same band of the other spin at its k-point. The largest splitting found in the top 1 eV of the filled states is 0.043 eV, between −0.09 and −0.05 eV from the valence top, at a point near k = (0.08, 0.25, 0.08). Bands are paired in order of energy, which understates a splitting where they cross. Here k is in the reciprocal axes of the conventional cell."]}, "run_times": {"this_property": ["r²SCAN+U single point, 8 runs (spin-polarised): from 17 s (20 atoms, 96 k-points) to 75 s (40 atoms, 48 k-points) on 16 vCPUs (AMD EPYC), summing to 7.6 min."]}}